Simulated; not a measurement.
{"formula": "Sc3MnGa3Si2", "space_group": "P-62m", "property": "relaxed structure and formation energy", "method": {"name": "r²SCAN", "program": "dft", "known_error": "On magnetic metals in our tests, it missed measured formation enthalpies by 0.08 eV per atom and volumes by 2% on average. Its competing phases and elements may have used any of our builds. Put on one zero, their energies agreed within 0.13 meV per atom in nine of ten, but about one magnetic run in fifty ended in another state."}, "notes": ["A learned potential took the relaxation's first steps, and DFT finished it. No distortion of lower symmetry was looked for, except any that an order of spins or orbitals brings, so the crystal may be unstable against one.", "The hull is built from a list of measured and predicted phases of these elements, in the same method. Most of those were relaxed by a learned potential and then loosely by DFT, which in a few left the potential's cell as it was.", "In our tests the cohesive energies of 22 transition metals missed by 0.4 eV per atom on average, and a compound carries its elements' errors in proportion.", "The states at the Fermi level are averaged over about 0.1 eV.", "Our list of phases has no other structure of this formula, so none was compared.", "r²SCAN can give a metal moments that are too large, or that the real one lacks, and can choose the wrong order."], "values": {"formation_energy_eV_per_atom": -0.611, "energy_above_hull_meV_per_atom": 56, "cohesive_energy_eV_per_atom": 4.3, "band_gap_eV": 0.0, "states_at_fermi_level_per_eV_per_atom": 0.47, "unenhanced_sommerfeld_coefficient_mJ_per_K2_per_mol_of_atoms": 1.1, "density_g_per_cm3": 4.99, "volume_Å3_per_atom": 16.84, "magnetic_order": "antiferromagnetic", "kind_of_order_is_decided_in_this_method": true, "net_moment_μB_per_formula_unit": 0.0, "dimensions_of_bonding": 3, "is_polar": false, "nearest_neighbours_Å": {"Ga–Si": 2.55, "Mn–Ga": 2.58, "Sc–Mn": 2.78}, "neighbours": {"Sc": "1 Mn at 2.78 Å, 4 Si at 2.81 Å, 6 Ga (2 at 2.97 and 4 at 3.13 Å) and 4 Sc at 3.45 Å", "Mn": "6 Ga at 2.58 Å and 3 Sc at 2.78 Å", "Ga": "2 Si at 2.55 Å, 2 Mn at 2.58 Å, 2 Ga at 2.84 Å and 6 Sc (2 at 2.97 and 4 at 3.13 Å)", "Si": "3 Ga at 2.55 Å and 6 Sc at 2.81 Å"}, "shortest_distances_of_other_pairs_Å": {"Si–Si": 3.83, "Mn–Mn": 3.97}, "lowest_mixture_of_other_formulas": [{"formula": "ScGa2", "space_group": "Imma", "share_of_atoms": 0.5, "formation_energy_eV_per_atom": -0.624, "structure_is_from": "the Materials Project"}, {"formula": "ScMn2Si2", "space_group": "I4/mmm", "share_of_atoms": 0.278, "formation_energy_eV_per_atom": -0.58, "structure_is_by_analogy": true}, {"formula": "ScSi", "space_group": "Cmcm", "share_of_atoms": 0.222, "formation_energy_eV_per_atom": -0.87, "structure_is_from": "the Materials Project"}], "energy_above_that_mixture_meV_per_atom": 56}, "structure": {"cell": {"a": 6.641, "c": 3.969}, "sites": [["Sc", "3f", 0.4191, 0, 0], ["Mn", "1a", 0, 0, 0], ["Ga", "3g", 0.7527, 0, 0.5], ["Si", "2d", "1/3", "2/3", 0.5]], "relaxed_in": "r²SCAN", "before_relaxation": {"source": "a calculated one from the Alexandria database", "space_group": "P-62m", "cell": {"a": 6.638, "c": 3.975}, "sites": [["Sc", "3f", 0.4178, 0, 0], ["Mn", "1a", 0, 0, 0], ["Ga", "3g", 0.7564, 0, 0.5], ["Si", "2d", "1/3", "2/3", 0.5]]}}, "notes_on_the_results": {"notes": ["The formation energy is relative to hcp Sc (ferromagnetic in r²SCAN, unlike the real metal; the moments lower that metal by about 40 meV per Sc atom), antiferromagnetic δ-Mn (lower in r²SCAN than its usual form), α-Ga and diamond Si."]}, "run_times": {"relaxation_and_ground_state": ["The learned potential PET-OMat, first guess at the structure, which DFT may not use (9 atoms): 8 s on 4 vCPUs (AMD EPYC).", "r²SCAN single point (9 atoms, 96 k-points, spin-polarised): 32 s on 4 vCPUs (Intel Xeon).", "r²SCAN relaxation, 2 runs (spin-polarised): 18 s (9 atoms, 360 k-points, 6 steps) and 52 s (18 atoms, 180 k-points, 5 steps) on 16 vCPUs (Intel Xeon).", "r²SCAN single point, 3 runs (9 atoms): from 11 s (360 k-points, light settings) to 26 s (832 k-points, spin-polarised) on 4 vCPUs, summing to 48 s.", "r²SCAN single point, 4 runs (18 atoms, spin-polarised): from 12 s to 84 s (both of those: 180 k-points, light settings) on 16 vCPUs (Intel Xeon), summing to 2.5 min.", "r²SCAN single point with band energies (18 atoms, 448 k-points, bands at 88 k-points, spin-polarised): 47 s on 16 vCPUs (Intel Xeon).", "Together these used 76 vCPU-minutes."]}}